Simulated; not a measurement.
{"formula": "Cd2MnPaO6", "space_group": "P-1", "property": "effective masses", "method": {"name": "r²SCAN+U without spin–orbit coupling or phonons, as the bare bands' conductivity masses, averaged over each edge's carriers at 300 K", "program": "The DFT code and BoltzTraP2 26.3.1", "known_error": "We have no test on magnets or on bands as narrow as its electrons', whose masses depend strongly on the functional and the U, and whose real carriers often hop as small polarons."}, "notes": ["A carrier's mass is the harmonic mean over directions.", "The distance to the next band is the least at one k-point, among the states within 0.1 eV of the edge.", "The moments are held in their order, which a real crystal may have lost at 300 K. Another order, even of nearly the same energy, can halve or double a heavy mass.", "Values are capped at 50 mₑ. A heavier mass is only rough, and the interpolation's noise can make it far too light.", "These masses can depend strongly on the U, and with the same U two codes differed by a quarter in one of our tests. Real carriers in such a crystal may hop as small polarons, which are left out.", "In reality an actinide's 5f bands are much changed by spin–orbit coupling and by correlation, which are left out, so the figures for any edge that is made of them are only a rough guide.", "The remaining notes are on the crystal's structure and ground state.", "Few compounds of Pa have been made, so a missing competing phase is likelier than usual.", "In our tests on oxides, the gap in r²SCAN with a U missed measured ones by 0.5 eV on average, and was about as often too wide as too narrow.", "r²SCAN+U can choose the wrong magnetic order, or give one to a crystal that really has none.", "With a U, an order of the d orbitals can distort a crystal far more than it really does."], "caution": "Some of these results are doubtful; see the notes after them.", "values": {"electron_mass_mₑ": 5.1, "electron_masses_by_direction_mₑ": {"at 8° from [10−1]": 3.1, "at 5° from [101]": 3.9, "at 4° from the normal to the ac plane": "over 50"}, "electron_density_of_states_mass_mₑ": 5.8, "effective_density_of_conduction_states_at_300_K_per_cm3": 3.5e+20, "distance_to_the_next_conduction_band_of_its_spin_eV": 0.37, "hole_mass_mₑ": 1.7, "hole_masses_by_direction_mₑ": {"at 12° from the normal to the ac plane": 0.68, "at 11° from [10−1]": 4.5, "at 7° from [101]": 9.0}, "hole_density_of_states_mass_mₑ": 2.8, "effective_density_of_valence_states_at_300_K_per_cm3": 1.2e+20, "distance_to_the_next_valence_band_of_its_spin_eV": 0.9}, "structure": {"cell": {"a": 5.443, "b": 5.559, "c": 5.812, "alpha": 117.42, "beta": 90.13, "gamma": 117.51}, "sites": [["Cd", "2i", 0.2648, 0.5501, 0.8314], ["Mn", "1a", 0, 0, 0], ["Pa", "1f", 0.5, 0, 0.5], ["O", "2i", 0.1256, 0.87, 0.2114], ["O", "2i", 0.2371, 0.8985, 0.769], ["O", "2i", 0.379, 0.5215, 0.2498]], "relaxed_in": "r²SCAN+U (U = 1.7 eV on Mn)", "starting_structure": "a calculated one from the Alexandria database"}, "ground_state": {"method": "r²SCAN+U", "program": "dft", "energy_above_hull_meV_per_atom": 83, "magnetic_order": "antiferromagnetic"}, "notes_on_the_results": {"notes": ["Electrons: 3.12 mₑ at 8° from [10−1], 3.91 at 5° from [101] and 56 at 4° from the normal to the ac plane, with a harmonic mean of 5.05. Their density-of-states mass, with all bands and valleys, is 5.83 mₑ. At the edge's own wavevector, the next band of its spin lies 1.05 eV higher. Among the states within 0.1 eV of the edge, that vertical distance falls to about 0.37 eV.", "The gap of these bands, 1.70 eV, is well under HSE06's, 3.13, but HSE06 can overstate the gaps of such compounds, so either may be the nearer.", "The magnetic cell is twice as large as the crystal's primitive cell. That folds the bands, so the next band can be the same one, brought from another wavevector.", "The remaining notes are on the crystal's structure and ground state.", "The crystal's relaxation began in space group R-3 with 10 atoms in the primitive cell, and didn't keep that symmetry."]}, "run_times": {"this_property": ["r²SCAN+U single point with band energies, 5 runs (20 atoms, 168 k-points, spin-polarised): from 98 s to 3.3 min (both of those: bands at 320 k-points) on 16 vCPUs, summing to 11 min.", "BoltzTraP2, band interpolation and Boltzmann transport (20 atoms, 6 bands, 628 irreducible k-points): 10 s on 4 vCPUs (Intel Xeon).", "Together these used 3.0 vCPU-hours."]}}